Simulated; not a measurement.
{"formula": "ZrCoSb", "space_group": "F-43m", "property": "effective masses", "method": {"name": "r²SCAN without spin–orbit coupling or phonons, as the bare bands' conductivity masses, averaged over each edge's carriers at 300 K", "program": "The DFT code and BoltzTraP2 26.3.1", "known_error": "We have no test on the edges of a gap that may lie between d levels, whose masses depend strongly on the functional."}, "notes": ["The distance to the next band is the least at one k-point, among the states within 0.1 eV of the edge.", "Spin–orbit coupling on its heavy atoms can change the masses markedly.", "Spin–orbit coupling splits a degenerate valence top, and in our tests on nine cubic crystals made the holes' density-of-states mass 1.8 times lighter.", "The remaining notes are on the crystal's structure and ground state.", "The gap in r²SCAN is typically 20 to 30% too narrow, by our tests."], "caution": "Some of these results are doubtful; see the notes after them.", "values": {"electron_mass_mₑ": 1.5, "electron_density_of_states_mass_mₑ": 3.9, "effective_density_of_conduction_states_at_300_K_per_cm3": 1.9e+20, "conduction_bottom_at": "X", "distance_to_the_next_conduction_band_eV": 0.81, "hole_mass_mₑ": 1.3, "hole_density_of_states_mass_mₑ": 5.4, "effective_density_of_valence_states_at_300_K_per_cm3": 3.2e+20, "valence_top_at": "L", "distance_to_the_next_valence_band_eV": 0.0}, "structure": {"cell": {"a": 6.065}, "sites": [["Zr", "4a", 0, 0, 0], ["Co", "4c", 0.25, 0.25, 0.25], ["Sb", "4b", 0.5, 0.5, 0.5]], "relaxed_in": "r²SCAN", "starting_structure": "a calculated one from the Open Quantum Materials Database"}, "ground_state": {"method": "r²SCAN", "program": "dft", "energy_above_hull_meV_per_atom": 0, "magnetic_order": "none"}, "notes_on_the_results": {"notes": ["Two bands meet at the valence top.", "HSE06 puts the valence top at Γ, so the holes' masses may differ from these."]}, "run_times": {"this_property": ["r²SCAN single point with band energies, 6 runs (3 atoms, 6×6×6 k-mesh): from 5 s (bands at 45 k-points) to 10 s (bands at 320 k-points) on 4 vCPUs (AMD EPYC), summing to 42 s.", "BoltzTraP2, band interpolation and Boltzmann transport (3 atoms, 4 bands, 479 irreducible k-points): 30 s on 4 vCPUs (AMD EPYC).", "Together these used 4.8 vCPU-minutes."]}}